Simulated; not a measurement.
{"series": "Ions by the loss of Cl from MoCl3X, in the gas", "what_changes": "the ligand X", "about": "These values are gathered from the members' own records, and the series may have further members that aren't given here. A pair of members is compared in the methods that have both. The methods disagree on it if two put it in opposite orders, each by more than any stated margin, and it's otherwise too close to tell if one is within that margin. Signs are counted likewise. A percentage is null where the mean size is within the margin. Agreement between methods doesn't show that they're right.", "quantities": [{"quantity": "the threshold at 0 K of dissociative attachment, with the electron on what is lost, in eV", "methods_and_checks": ["A threshold is the least energy that an electron has to bring for the parts at rest, with no barrier or resonance calculated, and a negative one means that the step gives out energy. Single points in PySCF, in a triple-zeta basis with diffuse functions (quadruple zeta for CCSD(T)), on ωB97X-D3(BJ) structures, with a shared spin–orbit shift and, unless the value is vertical, zero-point energy. A member may never have been made. Each ion has the lowest form that any start reached. Other isomers weren't searched for, and may lie lower. Thresholds of attachment aren't checked against measurements."], "members": [{"member": "e⁻ + MoHCl3 → MoHCl2 + Cl⁻ (X = H)", "ωB97M-V": 0.23, "PBE0-D3(BJ)": 0.36, "r²SCAN-D4": 0.49, "B2GP-PLYP-D3(BJ)": 0.45, "CCSD(T)": 0.35}, {"member": "e⁻ + MoMeCl3 → MoMeCl2 + Cl⁻ (X = Me)", "ωB97M-V": 0.1, "PBE0-D3(BJ)": 0.24, "r²SCAN-D4": 0.39, "B2GP-PLYP-D3(BJ)": 0.33, "CCSD(T)": 0.2}, {"member": "e⁻ + MoEtCl3 → MoEtCl2 + Cl⁻ (X = Et)", "note": "MoEtCl2 has 1 further Mo–H contact at a bonding distance (2.10 Å).", "ωB97M-V": 0.12, "PBE0-D3(BJ)": 0.25, "r²SCAN-D4": 0.39, "B2GP-PLYP-D3(BJ)": 0.36, "CCSD(T)": 0.21}, {"member": "e⁻ + MoFCl3 → MoFCl2 + Cl⁻ (X = F)", "ωB97M-V": -0.3, "PBE0-D3(BJ)": -0.13, "r²SCAN-D4": 0.05, "B2GP-PLYP-D3(BJ)": -0.08, "CCSD(T)": -0.22}, {"member": "e⁻ + MoCl4 → MoCl3 + Cl⁻ (X = Cl)", "ωB97M-V": -0.28, "PBE0-D3(BJ)": -0.1, "r²SCAN-D4": 0.08, "B2GP-PLYP-D3(BJ)": -0.02, "CCSD(T)": -0.19}, {"member": "e⁻ + MoCl3Br → MoCl2Br + Cl⁻ (X = Br)", "ωB97M-V": -0.27, "PBE0-D3(BJ)": -0.08, "r²SCAN-D4": 0.1, "B2GP-PLYP-D3(BJ)": 0.02, "CCSD(T)": -0.16}, {"member": "e⁻ + MoCl3I → MoCl2I + Cl⁻ (X = I)", "ωB97M-V": -0.24, "PBE0-D3(BJ)": -0.04, "r²SCAN-D4": 0.13, "B2GP-PLYP-D3(BJ)": 0.07, "CCSD(T)": -0.12}, {"member": "e⁻ + MoCl3(NH2) → MoCl2(NH2) + Cl⁻ (X = NH2, amido)", "ωB97M-V": -0.27, "PBE0-D3(BJ)": -0.14, "r²SCAN-D4": 0.01, "B2GP-PLYP-D3(BJ)": -0.07, "CCSD(T)": -0.21}, {"member": "e⁻ + MoCl3(NMe2) → MoCl2(NMe2) + Cl⁻ (X = NMe2, dimethylamido)", "ωB97M-V": -0.21, "PBE0-D3(BJ)": -0.09, "r²SCAN-D4": 0.05, "B2GP-PLYP-D3(BJ)": 0.01, "CCSD(T)": -0.13}, {"member": "e⁻ + MoCl3(NEtMe) → MoCl2(NEtMe) + Cl⁻ (X = NEtMe, ethylmethylamido)", "ωB97M-V": -0.2, "PBE0-D3(BJ)": -0.08, "r²SCAN-D4": 0.05, "B2GP-PLYP-D3(BJ)": 0.03}, {"member": "e⁻ + MoCl3(NEt2) → MoCl2(NEt2) + Cl⁻ (X = NEt2, diethylamido)", "ωB97M-V": -0.22, "PBE0-D3(BJ)": -0.1, "r²SCAN-D4": 0.04, "B2GP-PLYP-D3(BJ)": 0.02}, {"member": "e⁻ + MoCl3(OMe) → MoCl2(OMe) + Cl⁻ (X = OMe, methoxo)", "ωB97M-V": -0.26, "PBE0-D3(BJ)": -0.13, "r²SCAN-D4": 0.02, "B2GP-PLYP-D3(BJ)": -0.05, "CCSD(T)": -0.19}, {"member": "e⁻ + MoCl3(OEt) → MoCl2(OEt) + Cl⁻ (X = OEt, ethoxo)", "ωB97M-V": -0.27, "PBE0-D3(BJ)": -0.12, "r²SCAN-D4": 0.04, "B2GP-PLYP-D3(BJ)": -0.04, "CCSD(T)": -0.18}, {"member": "e⁻ + MoCl3(OiPr) → MoCl2(OiPr) + Cl⁻ (X = OiPr, isopropoxo)", "ωB97M-V": -0.24, "PBE0-D3(BJ)": -0.09, "r²SCAN-D4": 0.06, "B2GP-PLYP-D3(BJ)": -0.02}, {"member": "e⁻ + MoCl3(OtBu) → MoCl2(OtBu) + Cl⁻ (X = OtBu, tert-butoxo)", "ωB97M-V": -0.24, "PBE0-D3(BJ)": -0.09, "r²SCAN-D4": 0.07, "B2GP-PLYP-D3(BJ)": -0.01}], "agreement": {"margin": 0.05, "all methods": {"on_each_member's_sign": {"agree": 3, "disagree": 5, "too_close_to_tell": 7}, "on_each_pair's_order": {"agree": 39, "disagree": 0, "too_close_to_tell": 66}}, "PBE0-D3(BJ) against ωB97M-V": {"on_each_member's_sign": {"agree": 14, "disagree": 0, "too_close_to_tell": 1}, "on_each_pair's_order": {"agree": 40, "disagree": 0, "too_close_to_tell": 65}, "mean_difference": 0.147, "mean_absolute_difference_as_percent_of_the_mean_size": 64.1, "mean_absolute_difference_in_changes_between_members_as_percent_of_their_mean_size": 18.4}, "r²SCAN-D4 against ωB97M-V": {"on_each_member's_sign": {"agree": 3, "disagree": 5, "too_close_to_tell": 7}, "on_each_pair's_order": {"agree": 39, "disagree": 0, "too_close_to_tell": 66}, "mean_difference": 0.301, "mean_absolute_difference_as_percent_of_the_mean_size": 131.0, "mean_absolute_difference_in_changes_between_members_as_percent_of_their_mean_size": 30.1}, "B2GP-PLYP-D3(BJ) against ωB97M-V": {"on_each_member's_sign": {"agree": 5, "disagree": 1, "too_close_to_tell": 9}, "on_each_pair's_order": {"agree": 48, "disagree": 0, "too_close_to_tell": 57}, "mean_difference": 0.237, "mean_absolute_difference_as_percent_of_the_mean_size": 102.9, "mean_absolute_difference_in_changes_between_members_as_percent_of_their_mean_size": 18.9}, "CCSD(T) against ωB97M-V": {"on_each_member's_sign": {"agree": 11, "disagree": 0}, "on_each_pair's_order": {"agree": 30, "disagree": 0, "too_close_to_tell": 25}, "mean_difference": 0.0918, "mean_absolute_difference_as_percent_of_the_mean_size": 39.6, "mean_absolute_difference_in_changes_between_members_as_percent_of_their_mean_size": 11.4}}}, {"quantity": "the threshold at 0 K of dissociative ionisation, in eV", "methods_and_checks": ["A threshold is the least energy that an electron has to bring for the parts at rest, with no barrier or resonance calculated, and a negative one means that the step gives out energy. Single points in PySCF, in a triple-zeta basis with diffuse functions (quadruple zeta for CCSD(T)), on ωB97X-D3(BJ) structures, with a shared spin–orbit shift and, unless the value is vertical, zero-point energy. A member may never have been made. Each ion has the lowest form that any start reached. Other isomers weren't searched for, and may lie lower. The check that follows covers only the members that are marked as within it. On 16 measured thresholds of dissociative ionisation (of halomethanes, three hydrides and three carbonyls), ωB97M-V is off by a mean of 0.25 eV (2.1%), which passes the limit of 3% that was set beforehand, as do its trends."], "members": [{"member": "e⁻ + MoHCl3 → MoHCl2⁺ + Cl + 2 e⁻ (X = H)", "ωB97M-V": 12.66, "PBE0-D3(BJ)": 12.66, "r²SCAN-D4": 12.71, "B2GP-PLYP-D3(BJ)": 12.63, "CCSD(T)": 12.6}, {"member": "e⁻ + MoMeCl3 → MoMeCl2⁺ + Cl + 2 e⁻ (X = Me)", "ωB97M-V": 12.15, "PBE0-D3(BJ)": 12.12, "r²SCAN-D4": 12.16, "B2GP-PLYP-D3(BJ)": 12.13, "CCSD(T)": 12.11}, {"member": "e⁻ + MoFCl3 → MoFCl2⁺ + Cl + 2 e⁻ (X = F)", "ωB97M-V": 12.47, "PBE0-D3(BJ)": 12.48, "r²SCAN-D4": 12.5, "B2GP-PLYP-D3(BJ)": 12.43, "CCSD(T)": 12.41}, {"member": "e⁻ + MoCl4 → MoCl3⁺ + Cl + 2 e⁻ (X = Cl)", "ωB97M-V": 12.41, "PBE0-D3(BJ)": 12.4, "r²SCAN-D4": 12.43, "B2GP-PLYP-D3(BJ)": 12.34, "CCSD(T)": 12.32}, {"member": "e⁻ + MoCl3Br → MoCl2Br⁺ + Cl + 2 e⁻ (X = Br)", "ωB97M-V": 12.32, "PBE0-D3(BJ)": 12.3, "r²SCAN-D4": 12.33, "B2GP-PLYP-D3(BJ)": 12.24, "CCSD(T)": 12.22}, {"member": "e⁻ + MoCl3I → MoCl2I⁺ + Cl + 2 e⁻ (X = I)", "ωB97M-V": 12.19, "PBE0-D3(BJ)": 12.15, "r²SCAN-D4": 12.18, "B2GP-PLYP-D3(BJ)": 12.07, "CCSD(T)": 12.04}, {"member": "e⁻ + MoCl3(NH2) → MoCl2(NH2)⁺ + Cl + 2 e⁻ (X = NH2, amido)", "ωB97M-V": 11.65, "PBE0-D3(BJ)": 11.63, "r²SCAN-D4": 11.66, "B2GP-PLYP-D3(BJ)": 11.63, "CCSD(T)": 11.59}, {"member": "e⁻ + MoCl3(NMe2) → MoCl2(NMe2)⁺ + Cl + 2 e⁻ (X = NMe2, dimethylamido)", "note": "In the reference determinant of B2GP-PLYP-D3(BJ), MoCl2(NMe2)⁺ is a mixture of spins (⟨S²⟩ is 2.26, against 2.00 for a pure triplet), which makes B2GP-PLYP-D3(BJ) less sure.", "ωB97M-V": 11.11, "PBE0-D3(BJ)": 11.05, "r²SCAN-D4": 11.07, "B2GP-PLYP-D3(BJ)": 11.18, "CCSD(T)": 11.04}, {"member": "e⁻ + MoCl3(NEtMe) → MoCl2(NEtMe)⁺ (rearranged) + Cl + 2 e⁻ (X = NEtMe, ethylmethylamido)", "note": "MoCl2(NEtMe)⁺ has 1 new Mo–C contact at a bonding distance (2.64 Å). So this value isn't comparable with an intact ion's. In the reference determinant of B2GP-PLYP-D3(BJ), MoCl2(NEtMe)⁺ is a mixture of spins (⟨S²⟩ is 2.21, against 2.00 for a pure triplet), which makes B2GP-PLYP-D3(BJ) less sure.", "ωB97M-V": 11.07, "PBE0-D3(BJ)": 10.99, "r²SCAN-D4": 11.0, "B2GP-PLYP-D3(BJ)": 11.11}, {"member": "e⁻ + MoCl3(NEt2) → MoCl2(NEt2)⁺ (rearranged) + Cl + 2 e⁻ (X = NEt2, diethylamido)", "note": "MoCl2(NEt2)⁺ has 1 new Mo–C contact at a bonding distance (2.58 Å). So this value isn't comparable with an intact ion's.", "ωB97M-V": 11.0, "PBE0-D3(BJ)": 10.91, "r²SCAN-D4": 10.94, "B2GP-PLYP-D3(BJ)": 11.02}, {"member": "e⁻ + MoCl3(OMe) → MoCl2(OMe)⁺ + Cl + 2 e⁻ (X = OMe, methoxo)", "ωB97M-V": 11.39, "PBE0-D3(BJ)": 11.37, "r²SCAN-D4": 11.4, "B2GP-PLYP-D3(BJ)": 11.29, "CCSD(T)": 11.29}, {"member": "e⁻ + MoCl3(OEt) → MoCl2(OEt)⁺ + Cl + 2 e⁻ (X = OEt, ethoxo)", "ωB97M-V": 11.28, "PBE0-D3(BJ)": 11.26, "r²SCAN-D4": 11.29, "B2GP-PLYP-D3(BJ)": 11.17, "CCSD(T)": 11.17}, {"member": "e⁻ + MoCl3(OiPr) → MoCl2(OiPr)⁺ + Cl + 2 e⁻ (X = OiPr, isopropoxo)", "ωB97M-V": 11.19, "PBE0-D3(BJ)": 11.16, "r²SCAN-D4": 11.19, "B2GP-PLYP-D3(BJ)": 11.08}, {"member": "e⁻ + MoCl3(OtBu) → MoCl2(OtBu)⁺ + Cl + 2 e⁻ (X = OtBu, tert-butoxo)", "ωB97M-V": 11.09, "PBE0-D3(BJ)": 11.06, "r²SCAN-D4": 11.08, "B2GP-PLYP-D3(BJ)": 10.97}], "agreement": {"margin": 0.05, "all methods": {"on_each_member's_sign": {"agree": 14, "disagree": 0}, "on_each_pair's_order": {"agree": 83, "disagree": 2, "too_close_to_tell": 6}}, "PBE0-D3(BJ) against ωB97M-V": {"on_each_member's_sign": {"agree": 14, "disagree": 0}, "on_each_pair's_order": {"agree": 87, "disagree": 0, "too_close_to_tell": 4}, "mean_difference": -0.0314, "mean_absolute_difference_as_percent_of_the_mean_size": 0.3, "mean_absolute_difference_in_changes_between_members_as_percent_of_their_mean_size": 4.4}, "r²SCAN-D4 against ωB97M-V": {"on_each_member's_sign": {"agree": 14, "disagree": 0}, "on_each_pair's_order": {"agree": 87, "disagree": 0, "too_close_to_tell": 4}, "mean_difference": -0.00286, "mean_absolute_difference_as_percent_of_the_mean_size": 0.2, "mean_absolute_difference_in_changes_between_members_as_percent_of_their_mean_size": 5.2}, "B2GP-PLYP-D3(BJ) against ωB97M-V": {"on_each_member's_sign": {"agree": 14, "disagree": 0}, "on_each_pair's_order": {"agree": 83, "disagree": 1, "too_close_to_tell": 7}, "mean_difference": -0.0493, "mean_absolute_difference_as_percent_of_the_mean_size": 0.6, "mean_absolute_difference_in_changes_between_members_as_percent_of_their_mean_size": 10.1}, "CCSD(T) against ωB97M-V": {"on_each_member's_sign": {"agree": 10, "disagree": 0}, "on_each_pair's_order": {"agree": 44, "disagree": 0, "too_close_to_tell": 1}, "mean_difference": -0.084, "mean_absolute_difference_as_percent_of_the_mean_size": 0.7, "mean_absolute_difference_in_changes_between_members_as_percent_of_their_mean_size": 5.7}}}, {"quantity": "the threshold at 0 K of dissociative attachment, with the electron on what remains, in eV", "methods_and_checks": ["A threshold is the least energy that an electron has to bring for the parts at rest, with no barrier or resonance calculated, and a negative one means that the step gives out energy. Single points in PySCF, in a triple-zeta basis with diffuse functions (quadruple zeta for CCSD(T)), on ωB97X-D3(BJ) structures, with a shared spin–orbit shift and, unless the value is vertical, zero-point energy. A member may never have been made. Each ion has the lowest form that any start reached. Other isomers weren't searched for, and may lie lower. Thresholds of attachment aren't checked against measurements."], "members": [{"member": "e⁻ + MoHCl3 → MoHCl2⁻ + Cl (X = H)", "ωB97M-V": 1.36, "PBE0-D3(BJ)": 1.48, "r²SCAN-D4": 1.73, "B2GP-PLYP-D3(BJ)": 1.57, "CCSD(T)": 1.39}, {"member": "e⁻ + MoMeCl3 → MoMeCl2⁻ + Cl (X = Me)", "ωB97M-V": 1.58, "PBE0-D3(BJ)": 1.72, "r²SCAN-D4": 1.97, "B2GP-PLYP-D3(BJ)": 1.79, "CCSD(T)": 1.58}, {"member": "e⁻ + MoFCl3 → MoFCl2⁻ + Cl (X = F)", "ωB97M-V": 1.15, "PBE0-D3(BJ)": 1.34, "r²SCAN-D4": 1.63, "B2GP-PLYP-D3(BJ)": 1.35, "CCSD(T)": 1.15}, {"member": "e⁻ + MoCl4 → MoCl3⁻ + Cl (X = Cl)", "ωB97M-V": 0.78, "PBE0-D3(BJ)": 1.03, "r²SCAN-D4": 1.35, "B2GP-PLYP-D3(BJ)": 1.09, "CCSD(T)": 0.85}, {"member": "e⁻ + MoCl3Br → MoCl2Br⁻ + Cl (X = Br)", "note": "CCSD(T) is unsure, since its triples move it by 0.62 eV for this value.", "ωB97M-V": 0.7, "PBE0-D3(BJ)": 0.96, "r²SCAN-D4": 1.28, "B2GP-PLYP-D3(BJ)": 1.06, "CCSD(T)": 0.78}, {"member": "e⁻ + MoCl3I → MoCl2I⁻ + Cl (X = I)", "note": "CCSD(T) is unsure, since its triples move it by 0.64 eV for this value.", "ωB97M-V": 0.61, "PBE0-D3(BJ)": 0.89, "r²SCAN-D4": 1.22, "B2GP-PLYP-D3(BJ)": 1.03, "CCSD(T)": 0.74}, {"member": "e⁻ + MoCl3(NH2) → MoCl2(NH2)⁻ + Cl (X = NH2, amido)", "ωB97M-V": 1.75, "PBE0-D3(BJ)": 1.92, "r²SCAN-D4": 2.16, "B2GP-PLYP-D3(BJ)": 1.98, "CCSD(T)": 1.79}, {"member": "e⁻ + MoCl3(NMe2) → MoCl2(NMe2)⁻ + Cl (X = NMe2, dimethylamido)", "ωB97M-V": 1.98, "PBE0-D3(BJ)": 2.16, "r²SCAN-D4": 2.41, "B2GP-PLYP-D3(BJ)": 2.31, "CCSD(T)": 2.09}, {"member": "e⁻ + MoCl3(NEtMe) → MoCl2(NEtMe)⁻ + Cl (X = NEtMe, ethylmethylamido)", "ωB97M-V": 2.04, "PBE0-D3(BJ)": 2.22, "r²SCAN-D4": 2.44, "B2GP-PLYP-D3(BJ)": 2.37}, {"member": "e⁻ + MoCl3(NEt2) → MoCl2(NEt2)⁻ + Cl (X = NEt2, diethylamido)", "ωB97M-V": 2.04, "PBE0-D3(BJ)": 2.22, "r²SCAN-D4": 2.45, "B2GP-PLYP-D3(BJ)": 2.38}, {"member": "e⁻ + MoCl3(OMe) → MoCl2(OMe)⁻ + Cl (X = OMe, methoxo)", "ωB97M-V": 1.6, "PBE0-D3(BJ)": 1.77, "r²SCAN-D4": 2.01, "B2GP-PLYP-D3(BJ)": 1.86, "CCSD(T)": 1.64}, {"member": "e⁻ + MoCl3(OEt) → MoCl2(OEt)⁻ + Cl (X = OEt, ethoxo)", "ωB97M-V": 1.6, "PBE0-D3(BJ)": 1.78, "r²SCAN-D4": 2.04, "B2GP-PLYP-D3(BJ)": 1.87, "CCSD(T)": 1.64}, {"member": "e⁻ + MoCl3(OiPr) → MoCl2(OiPr)⁻ + Cl (X = OiPr, isopropoxo)", "ωB97M-V": 1.62, "PBE0-D3(BJ)": 1.81, "r²SCAN-D4": 2.06, "B2GP-PLYP-D3(BJ)": 1.9}, {"member": "e⁻ + MoCl3(OtBu) → MoCl2(OtBu)⁻ + Cl (X = OtBu, tert-butoxo)", "ωB97M-V": 1.68, "PBE0-D3(BJ)": 1.87, "r²SCAN-D4": 2.14, "B2GP-PLYP-D3(BJ)": 1.98}], "agreement": {"margin": 0.05, "all methods": {"on_each_member's_sign": {"agree": 14, "disagree": 0}, "on_each_pair's_order": {"agree": 79, "disagree": 0, "too_close_to_tell": 12}}, "PBE0-D3(BJ) against ωB97M-V": {"on_each_member's_sign": {"agree": 14, "disagree": 0}, "on_each_pair's_order": {"agree": 83, "disagree": 0, "too_close_to_tell": 8}, "mean_difference": 0.191, "mean_absolute_difference_as_percent_of_the_mean_size": 13.1, "mean_absolute_difference_in_changes_between_members_as_percent_of_their_mean_size": 8.7}, "r²SCAN-D4 against ωB97M-V": {"on_each_member's_sign": {"agree": 14, "disagree": 0}, "on_each_pair's_order": {"agree": 81, "disagree": 0, "too_close_to_tell": 10}, "mean_difference": 0.457, "mean_absolute_difference_as_percent_of_the_mean_size": 31.2, "mean_absolute_difference_in_changes_between_members_as_percent_of_their_mean_size": 15.1}, "B2GP-PLYP-D3(BJ) against ωB97M-V": {"on_each_member's_sign": {"agree": 14, "disagree": 0}, "on_each_pair's_order": {"agree": 81, "disagree": 0, "too_close_to_tell": 10}, "mean_difference": 0.289, "mean_absolute_difference_as_percent_of_the_mean_size": 19.8, "mean_absolute_difference_in_changes_between_members_as_percent_of_their_mean_size": 13.7}, "CCSD(T) against ωB97M-V": {"on_each_member's_sign": {"agree": 10, "disagree": 0}, "on_each_pair's_order": {"agree": 41, "disagree": 0, "too_close_to_tell": 4}, "mean_difference": 0.054, "mean_absolute_difference_as_percent_of_the_mean_size": 4.1, "mean_absolute_difference_in_changes_between_members_as_percent_of_their_mean_size": 9.0}}}]}